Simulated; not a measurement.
{"formula": "RhH2F6", "space_group": "C2/c", "property": "band gap", "method": {"name": "HSE06, without phonons or spin–orbit coupling", "program": "dft", "known_error": "In our one test on a magnet of a 4d or 5d metal HSE06's gap was about 2 eV wider than the measured one, and in 44 magnetic insulators of 3d metals it missed by 0.7 eV on average."}, "notes": ["Excitations within a partly filled d shell can absorb light far below this gap.", "An atomic sphere holds only a third to three quarters of a 4d or 5d ion's spin.", "Coordinates of k are in the reciprocal axes of the conventional cell.", "The remaining notes are on the crystal's structure and ground state.", "r²SCAN+rVV10 can choose the wrong magnetic order, or give one to a crystal that really has none."], "caution": "The crystal's structure or ground state is in some doubt; see the notes after the results.", "values": {"band_gap_eV": 2.5, "gap_type": "direct", "valence_top_at": "zone-boundary point k = (1, 0, 0)", "conduction_bottom_at": "zone-boundary point k = (1, 0, 0)", "least_direct_gap_eV": 2.5, "sizes_of_the_largest_moments_within_atomic_spheres_μB": {"Rh": 0.54, "F": 0.12}}, "structure": {"cell": {"a": 9.557, "b": 8.408, "c": 5.04, "beta": 97.51}, "sites": [["Rh", "4e", 0, 0.0965, 0.25], ["H", "8f", 0.1336, 0.4762, 0.803], ["F", "8f", 0.1081, 0.081, 0.6112], ["F", "8f", 0.1178, 0.2421, 0.1254], ["F", "8f", 0.1365, 0.4354, 0.6296]], "relaxed_in": "r²SCAN+rVV10", "starting_structure": "a calculated one from the Alexandria database"}, "ground_state": {"method": "r²SCAN+rVV10", "program": "dft", "energy_above_hull_meV_per_atom": 51, "band_gap_eV": 0.78, "magnetic_order": "ferromagnetic", "kind_of_order_is_decided_in_this_method": false}, "notes_on_the_results": {"notes": ["Both edges belong to the minority spin.", "The remaining notes are on the crystal's structure and ground state.", "The magnetic order is undecided, since the lowest states are too close to rank with confidence.", "The ground state leaves out spin–orbit coupling, which is strong on Rh, and can change or remove the moments, and with them the order and any gap."]}, "run_times": {"this_property": ["HSE06 single point with band energies (18 atoms, 36 k-points, bands at 6 k-points, spin-polarised): 57 s on 16 vCPUs (Intel Xeon)."]}}